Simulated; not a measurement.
{"formula": "Pd3Pt4Al2", "space_group": "C2/m", "property": "electric field gradients and quadrupole couplings", "method": {"name": "r²SCAN", "program": "our DFT code", "known_error": "These runs use's own PAW data, which differ from the ground state's."}, "notes": ["The gradients are for atoms at rest. Vzz is the tensor's principal value of largest size. A coupling is the size of eQVzz/h, for the isotope's tabulated quadrupole moment Q (Stone, IAEA, INDC(NDS)-0833, 2021). A site's number counts its element's sites in the structure's order.", "Spin–orbit coupling is left out, which can move the gradients at and beside Pt. In our tests it moved some heavy elements' by next to nothing, and Bi's in Bi₂Se₃ by over half."], "caution": "Some of these results are doubtful; see the notes after them.", "structure": {"cell": {"a": 8.55, "b": 3.966, "c": 8.173, "beta": 106.81}, "sites": [["Pd", "2a", 0, 0, 0], ["Pd", "4i", 0.3338, 0, 0.4525], ["Pt", "4i", 0.0037, 0, 0.6704], ["Pt", "4i", 0.3335, 0, 0.1107], ["Al", "4i", 0.3336, 0, 0.781]], "relaxed_in": "r²SCAN", "starting_structure": "a calculated one from the Alexandria database"}, "values": {"sites": {"Pd1": {"Vzz_1e21_V_per_m2": -5.65, "asymmetry": 0.32, "isotope": "105Pd", "quadrupole_coupling_size_MHz": 90.2, "highest_NQR_line_MHz": 26.5}, "Pd2": {"Vzz_1e21_V_per_m2": 2.69, "asymmetry": 0.84, "isotope": "105Pd", "quadrupole_coupling_size_MHz": 42.9, "highest_NQR_line_MHz": 11.6}, "Pt1": {"Vzz_1e21_V_per_m2": 6.23, "asymmetry": 0.94, "Vzz_axis": "at 41° to its shortest bond (to Al)"}, "Pt2": {"Vzz_1e21_V_per_m2": 8.2, "asymmetry": 0.1, "Vzz_axis": "at 37° to its shortest bond (to Al)"}, "Al": {"Vzz_1e21_V_per_m2": -0.54, "asymmetry": 0.63, "isotope": "27Al", "quadrupole_coupling_size_MHz": 1.91, "highest_NQR_line_MHz": 0.538}}}, "ground_state": {"method": "r²SCAN", "program": "our DFT code", "energy_above_hull_meV_per_atom": 54, "magnetic_order": "none"}, "notes_on_the_results": {"notes": ["By Löwdin's projections in our DFT code, Pt1's d orbitals hold 9.04 electrons, and dxy + dx²−y² − (dxz + dyz)/2 − dz² is −0.04, with z along the axis of Vzz; Pt2's d orbitals hold 9.04 electrons, and dxy + dx²−y² − (dxz + dyz)/2 − dz² is −0.09, with z along the axis of Vzz. These counts move charge from anions to cations, so they compare only between sites with like neighbours, and to about 0.03 electron. A positive imbalance makes Vzz more positive, but uneven p orbitals, which aren't counted, often outweigh it.", "The gradient at Pd1, Pd2, Pt1 and Pt2 is what is left of large parts that cancel. In our repeats of gradients over 0.3 × 10²¹ V/m² that passed our other checks, our DFT code's and VASP's sizes differed by over a quarter at 3 of 36 sites of Pd.", "At Pd1, Pd2 and Al, a coarser mesh of k-points may change the gradient by up to a quarter, or by 0.04 × 10²¹ V/m² where it is small.", "We haven't compared a gradient at Pt1 and Pt2 with measurement, so the known error doesn't cover it.", "Where the asymmetry is near 1, Vzz's sign and axis say little."]}, "run_times": {"this_property": ["Our DFT code, r²SCAN single point with electric field gradients (9 atoms, 3,456 k-points): 76 s on 16 vCPUs (Intel Xeon).", "Our DFT code, r²SCAN single point with electric field gradients on a coarser k-mesh as a check (9 atoms, 1,512 k-points): 2.7 min on 4 vCPUs (Intel Xeon).", "Our DFT code, r²SCAN single point (9 atoms, 675 k-points): 16 s on 16 vCPUs (AMD EPYC).", "Together these used 35 vCPU-minutes."]}}